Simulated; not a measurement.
{"formula": "Mg5Ag3", "space_group": "I4/mcm", "property": "orbital make-up of the electronic states", "method": {"name": "r²SCAN, with Löwdin's projections of the states", "program": "our DFT code", "known_error": "In our tests on 61 crystals, our DFT code and VASP agreed within 0.05 eV on a centre and 1 point on a share nine times in ten, but another choice of orbitals often changes a share by 10 to 60% of itself, and typically moves a centre by 0.1 eV, or by 0.3 for an early metal's d and 0.7 for a metal's p."}, "notes": ["Our DFT code projects the states on free atoms' orbitals, made orthogonal by Löwdin's method, and our own script averages over energy, so counts and shares are approximate.", "A shell's centre is the mean energy of the middle 80% of its filled states, over all its element's atoms, and its marks are the means around their 10% and 90% points. Its count includes its share of the bonds, so a formally empty shell has one too.", "Energies are from the Fermi level, and states are counted down to −12 eV. A shell may have gaps between its marks, so its centre is a mean and needn't be a level. Weight in a distant band can pull a mark far out, and the centre too.", "Densities of states are of both spins, and are converged to about 5%, except beside narrow peaks and in dips. Those at the Fermi level are averaged over about 0.1 eV, so beside a steep edge they take in its tail."], "caution": "Some of these results are doubtful; see the notes after them.", "values": {"filled_shells": {"Ag 4d": {"electrons_per_atom": 9.9, "centre_eV": -5.47, "lower_mark_eV": -6.1, "upper_mark_eV": -4.9}}, "states_at_the_fermi_level_per_eV_per_atom": 0.17, "mean_states_per_eV_per_atom_in_ranges_from_the_fermi_level": {"−1.5 to 0 eV": 0.31, "−0.3 to 0 eV": 0.19, "0 to 0.3 eV": 0.2, "0 to 1.5 eV": 0.29}, "shares_at_the_fermi_level_percent": {"Ag 4d": 3, "the rest": 97}, "states_at_the_fermi_level_per_eV_per_atom_of_its_element": {"Ag 4d": 0.012}}, "structure": {"cell": {"a": 10.718, "c": 5.389}, "sites": [["Mg", "4b", 0, 0.5, 0.25], ["Mg", "16k", 0.0776, 0.2222, 0], ["Ag", "4a", 0, 0, 0.25], ["Ag", "8h", 0.167, 0.667, 0]], "relaxed_in": "r²SCAN", "starting_structure": "a calculated one from the Alexandria database"}, "ground_state": {"method": "r²SCAN", "program": "our DFT code", "energy_above_hull_meV_per_atom": 18, "magnetic_order": "none"}, "notes_on_the_results": {"notes": ["Within 1.5 eV of the Fermi level the density of states, per eV and atom and averaged over about 0.1 eV, is highest (0.39) at −0.85 eV. Within 1.5 eV of the Fermi level it is lowest (0.16) at −0.05 eV.", "The rest of the states lies in shells that aren't named, such as most elements' outer s, or in no orbital, as between the atoms. At the Fermi level it is so large that the named shells are a poor description. Most metals' empty p shells aren't projected on, so their neighbours' counts and shares take in part of that weight.", "The remaining notes are on the crystal's structure and ground state.", "Learned potentials relaxed some other structures of this formula and put them higher, and DFT didn't calculate them, so one may still be lower."]}, "run_times": {"this_property": ["Our DFT code, r²SCAN single point with density of states (16 atoms, 8×8×8 k-mesh, 14×14×14 k-mesh for the density of states): 53 s on 16 vCPUs (AMD EPYC)."]}}